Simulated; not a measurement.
{"subject": "Diffusion of Cl in place of Si, with one Si vacancy, along the coincidence interface of B20 CoSi(001) with O-terminated α-quartz SiO2(0001)", "series": ["Vacancies, alone or with a guest, diffusing along the coincidence interface of B20 CoSi(001) with O-terminated α-quartz SiO2(0001), in which the moving element changes", "Diffusion of Cl in place of Si, with one Si vacancy, along interfaces of CoSi (B20), in which the liner or cap changes"], "method": "Plane-wave PAW r²SCAN, at a cutoff of 540 eV, with no spin–orbit coupling, zero-point energy, tunnelling or entropy. The periodic cell has 281 sites and one defect, 8.8 Å from its images. Its size is fixed, as are the atoms at its second interface, 11.4 Å away. The perfect crystal's cell has 128 sites, and meshes that are about as dense. A learned potential proposed the defect's forms and the hops between them, some of several atoms at once, from 4.5 Å into the CoSi, where heights are negative, to 1.0 Å beyond the interface. Any Si site of the SiO2 in that zone counted as the wire's do. The guest wasn't tried on the other sites of the SiO2 or inside that, where it may lie lower. An optimiser of ours then relaxed on r²SCAN's forces the forms that might be lowest, and the forms and saddles of the lowest routes, aiming at 0.03 eV/Å, on 3 k-points and with a Gaussian smearing of 0.25 eV. Those runs had no spin. It passed by those of the host's hops that the potential, corrected by the case's DFT results, put about 0.3 eV or more under their route's top. For some lesser hop it found only a path that stays under the route's top, and no saddle. Hops in which atoms pass from site to site in a ring round the cell, or that take an antisite about half its width from the rest of the defect, were left out. Each relaxed hop was traced from end to end, in steps that move no atom by more than about 1 Å, so a short one may have no points but its ends and its top. No frequencies were calculated. Each energy is a single point on 18 k-points, with a search for lower electronic states, extrapolated from a smearing of 0.15 eV. There the program solves a few k-points and interpolates to the rest, and the search's trials take a coarser mesh. The other methods are such single points on r²SCAN's deciding structures, on 18 k-points, scaled to their own volume of CoSi: PBEsol (510 eV, lengths × 1.0007) and RPBE (510 eV, lengths × 1.0174). Lengths, charges and moments are r²SCAN's. A route is a chain of hops that carries Cl on without end, at least partly along the named direction, and its migration barrier is its highest point over that defect's lowest form. A guest and its vacancy or extra atom travel together, within about half the cell's width, so routes on which they part are left out. Of the host's atoms only Si was sent from site to site, so forms and routes with antisites weren't sought, though any that turned up count. They could raise or lower the barrier. Each migration barrier counts from the lowest state in its own cell, so where the interface binds the mover it can have a higher one than the crystal and still carry more.", "known_errors": "In random cases without a gap, a second search, twice as hard and on another potential, changed the easiest direction's value by 0.03 eV on average (2% of the mean value), and by over 0.1 eV in 4 of 32, and the other direction's by 0.02 eV on average (1% of the mean value), and by over 0.1 eV in 3 of 32. In tests, mostly of metals' grain boundaries, a new search in a cell of about twice the area changed the easiest direction's value by 0.15 eV on average (8% of the mean value), and by over 0.1 eV in 7 of 12, and the other direction's by 0.13 eV on average (6% of the mean value), and by over 0.1 eV in 3 of 11. One ordered boundary or interface at 0 K isn't a real one, which is more disordered and has many routes. ", "lab_check": "This sort missed its lab check, of activation energies along wires' interfaces. Differences between liners or caps were off by 0.39 eV, or 128% of their measured size. Real liners and caps are often amorphous, and ours are crystals.", "clean_interface": {"method": "r²SCAN", "surface_cells_of_wire_and_partner": [8, 7], "angle_between_their_shortest_lattice_vectors_deg": 0.0, "wire_strain_percent": 0, "partner_principal_strains_percent": [2.9, 1.8], "wire_thickness_A": 11.4, "partner_thickness_A": 11.0, "wire_atoms_in_a_full_layer": 32, "wire_atoms_added_at_the_interface": 2, "wires_outer_layers": [{"atoms": 34, "spacing_from_the_partners_first_layer_A": 1.99}], "pairs_across_the_interface": {"Co-O": {"shortest_A": 1.89, "within_2.3_A": {"pairs_per_nm2": 2.6, "mean_A": 2.13}}, "Co-Si": {"shortest_A": 3.05}, "Si-O": {"shortest_A": 1.63, "within_2.12_A": {"pairs_per_nm2": 9.1, "mean_A": 1.69}}, "Si-Si": {"shortest_A": 2.9}}, "work_of_parting_one_layer_within_the_wire_J_m2": 3.19, "partner": "Every layer of it has distorted, by 0.24 to 0.76 Å.", "doubts": ["Some of these results are doubtful; see the notes after them."], "found_by": "learned potentials' searches over translations and the number of the wire's formula units, with the lowest forms relaxed in r²SCAN. The orientation and termination were chosen, and the interface was kept sharp.", "antisites": "The clean interface already has Si on a site of the crystal's Co (0.2 Å from the plane) and Co on a site of the crystal's Si (1.7 Å from the plane). Sites here are named by their atoms in the clean cell. So a guest or vacancy in such an atom's place is really on the other sublattice, and its binding includes that antisite's removal, while the other element in its place restores the crystal's order.", "notes_on_the_results": {"doubts": ["It has an electronic state 2.21 eV a cell below the one in which it was relaxed."]}}, "doubts": ["Some of these results are doubtful; see the notes after them."], "in_the_perfect_crystal": [{"defect": "Cl in place of Si, with one Si vacancy", "searched": {"PET-MAD": {"starts": 42, "forms": 23, "paths": 74}, "r²SCAN": {"forms": 4, "paths": 2, "further_tops_looked_at": 6}}, "forms": [{"form": "A", "Cl": {"neighbours_A": {"Co": [2.12, 2.12, 2.18, 2.39], "Si": [2.46]}, "next_atom_beyond_those_A": 2.74, "Voronoi_volume_A3": 13.0, "from_the_nearest_Si_site_A": 0.85, "Bader_charge_e": -0.62, "moment_muB": 0.03}, "emptiest_Si_site_before_it_was_emptied": {"neighbours_A": {"Co": [2.29, 2.31, 2.31, 2.31, 2.4, 2.4, 2.4], "Si": [2.71, 2.71, 2.71, 2.71, 2.71, 2.71]}, "next_atom_beyond_those_A": 3.59, "Voronoi_volume_A3": 10.6}, "nearest_atom_to_that_site_now_A": 1.86, "Cl_to_that_A": 1.86, "over_the_lowest_form_eV": {"r²SCAN": 0.0}}, {"form": "B", "Cl": {"neighbours_A": {"Co": [2.08, 2.08, 2.2]}, "next_atom_beyond_those_A": 2.55, "Voronoi_volume_A3": 12.8, "from_the_nearest_Si_site_A": 0.72, "Bader_charge_e": -0.57, "moment_muB": 0.02}, "emptiest_Si_site_before_it_was_emptied": {"neighbours_A": {"Co": [2.29, 2.31, 2.31, 2.31, 2.4, 2.4, 2.4], "Si": [2.71, 2.71, 2.71, 2.71, 2.71, 2.71]}, "next_atom_beyond_those_A": 3.59, "Voronoi_volume_A3": 10.6}, "nearest_atom_to_that_site_now_A": 2.0, "Cl_to_that_A": 2.0, "over_the_lowest_form_eV": {"r²SCAN": 0.04}}, {"form": "C", "Cl": {"neighbours_A": {"Co": [2.09, 2.17, 2.23, 2.38, 2.62, 2.63, 2.66]}, "next_atom_beyond_those_A": 2.67, "Voronoi_volume_A3": 11.1, "from_the_nearest_Si_site_A": 0.29, "Bader_charge_e": -0.58, "moment_muB": -0.03}, "emptiest_Si_site_before_it_was_emptied": {"neighbours_A": {"Co": [2.29, 2.31, 2.31, 2.31, 2.4, 2.4, 2.4], "Si": [2.71, 2.71, 2.71, 2.71, 2.71, 2.71]}, "next_atom_beyond_those_A": 3.59, "Voronoi_volume_A3": 10.6}, "nearest_atom_to_that_site_now_A": 2.31, "Cl_to_that_A": 3.64, "over_the_lowest_form_eV": {"r²SCAN": 0.94}}, {"form": "D", "Cl": {"neighbours_A": {"Co": [2.14, 2.18, 2.18]}, "next_atom_beyond_those_A": 2.47, "Voronoi_volume_A3": 11.2, "from_the_nearest_Si_site_A": 0.26, "Bader_charge_e": -0.58, "moment_muB": -0.03}, "emptiest_Si_site_before_it_was_emptied": {"neighbours_A": {"Co": [2.29, 2.31, 2.31, 2.31, 2.4, 2.4, 2.4], "Si": [2.71, 2.71, 2.71, 2.71, 2.71, 2.71]}, "next_atom_beyond_those_A": 3.59, "Voronoi_volume_A3": 10.6}, "nearest_atom_to_that_site_now_A": 2.31, "Cl_to_that_A": 4.46, "over_the_lowest_form_eV": {"r²SCAN": 1.13}}], "main_hops": [{"hop": 1, "between_forms": ["C", "D"], "atoms_that_move_A": [["Si", 2.49]], "Si_at_the_top": {"neighbours_A": {"Co": [2.1, 2.18, 2.21, 2.42, 2.43], "Si": [2.28]}, "next_atom_beyond_those_A": 2.87, "Voronoi_volume_A3": 12.8, "Bader_charge_e": 0.67, "moment_muB": 0.01}, "top_over_its_two_ends_eV": {"r²SCAN": [1.06, 0.88]}, "top_over_the_lowest_form_eV": {"r²SCAN": 2.0}}], "lowest_route_in_any_direction": {"hops_in_a_repeat": 8, "repeat_A": 4.38, "highest_hop": 1, "migration_barrier_eV": {"r²SCAN": 2.0, "PBEsol": 1.78, "RPBE": 1.72}}}], "at_the_interface": [{"defect": "Cl in place of Si, with one Si vacancy", "searched": {"PET-MAD": {"starts": 292, "forms": 382, "paths": 303}, "r²SCAN": {"forms": 81, "paths": 21, "further_tops_looked_at": 7}}, "forms": [{"form": "A", "Cl": {"height_A": -0.12, "neighbours_A": {"Co": [2.2], "Si": [2.2]}, "next_atom_beyond_those_A": 2.76, "Voronoi_volume_A3": 20.6, "from_the_nearest_Si_site_A": 2.0, "Bader_charge_e": -0.71, "moment_muB": -0.0}, "antisites": ["Co on Si, 4.0 Å from the empty site"], "atoms_between_sites": ["Cl"], "element_of_the_empty_site": "Si", "emptiest_Si_site_before_it_was_emptied": {"height_A": -3.2, "neighbours_A": {"Co": [2.19, 2.32, 2.33, 2.38, 2.38, 2.43, 2.59], "Si": [2.6, 2.68, 2.68, 2.71, 2.79]}, "next_atom_beyond_those_A": 3.49, "Voronoi_volume_A3": 10.9}, "nearest_atom_to_that_site_now_A": 0.39, "Cl_to_that_A": 3.86, "host_atoms_well_off_their_sites": 1, "over_the_lowest_form_eV": {"r²SCAN": 0.0}}, {"form": "B", "Cl": {"height_A": -2.35, "neighbours_A": {"Co": [2.17, 2.19, 2.21, 2.22, 2.26]}, "next_atom_beyond_those_A": 2.67, "Voronoi_volume_A3": 12.5, "from_the_nearest_Si_site_A": 1.05, "Bader_charge_e": -0.63, "moment_muB": 0.0}, "emptiest_Si_site_before_it_was_emptied": {"height_A": -3.9, "neighbours_A": {"Co": [2.27, 2.31, 2.33, 2.35, 2.36, 2.43, 2.49, 2.75], "Si": [2.6, 2.71, 2.75, 2.75, 2.77]}, "next_atom_beyond_those_A": 3.32, "Voronoi_volume_A3": 10.7}, "nearest_atom_to_that_site_now_A": 2.14, "Cl_to_that_A": 3.55, "over_the_lowest_form_eV": {"r²SCAN": 3.89}}, {"form": "C", "Cl": {"height_A": -3.25, "neighbours_A": {"Co": [2.09, 2.1, 2.22, 2.24]}, "next_atom_beyond_those_A": 2.64, "Voronoi_volume_A3": 12.4, "from_the_nearest_Si_site_A": 0.88, "Bader_charge_e": -0.62, "moment_muB": 0.0}, "emptiest_Si_site_before_it_was_emptied": {"height_A": -3.97, "neighbours_A": {"Co": [2.23, 2.3, 2.32, 2.33, 2.39, 2.45, 2.46], "Si": [2.7, 2.72, 2.72, 2.73, 2.78, 2.79]}, "next_atom_beyond_those_A": 3.58, "Voronoi_volume_A3": 10.7}, "nearest_atom_to_that_site_now_A": 2.18, "Cl_to_that_A": 3.89, "over_the_lowest_form_eV": {"r²SCAN": 4.44}}, {"form": "D", "Cl": {"height_A": -3.19, "neighbours_A": {"Co": [2.08, 2.13, 2.14, 2.18]}, "next_atom_beyond_those_A": 2.73, "Voronoi_volume_A3": 12.9, "from_the_nearest_Si_site_A": 1.13, "Bader_charge_e": -0.65, "moment_muB": 0.02}, "emptiest_Si_site_before_it_was_emptied": {"height_A": -3.12, "neighbours_A": {"Co": [2.23, 2.24, 2.28, 2.29, 2.39, 2.4, 2.57, 2.88], "Si": [2.71, 2.76, 2.79, 2.83, 2.89]}, "next_atom_beyond_those_A": 3.57, "Voronoi_volume_A3": 10.8}, "nearest_atom_to_that_site_now_A": 2.26, "Cl_to_that_A": 2.81, "host_atoms_well_off_their_sites": 1, "over_the_lowest_form_eV": {"r²SCAN": 4.98}}], "main_hops": [{"hop": 1, "between_forms": ["one that isn't listed", "one that isn't listed"], "atoms_that_move_A": [["Cl", 2.87], ["Co", 1.19], ["O", 0.84]], "Cl_at_the_top": {"height_A": -3.17, "neighbours_A": {"Co": [2.01, 2.08, 2.14]}, "next_atom_beyond_those_A": 2.64, "Voronoi_volume_A3": 12.9, "Bader_charge_e": -0.58, "moment_muB": 0.04}, "top_over_the_lowest_form_eV": {"r²SCAN": 5.42}}, {"hop": 2, "between_forms": ["D", "B"], "atoms_that_move_A": [["Cl", 2.6], ["Si", 1.22], ["Co", 1.14]], "Cl_at_the_top": {"height_A": -2.74, "neighbours_A": {"Co": [2.02, 2.04, 2.06]}, "next_atom_beyond_those_A": 2.57, "Voronoi_volume_A3": 15.5, "Bader_charge_e": -0.6, "moment_muB": 0.08}, "top_over_its_two_ends_eV": {"r²SCAN": [0.44, 1.53]}, "top_over_the_lowest_form_eV": {"r²SCAN": 5.42}}, {"hop": 3, "between_forms": ["C", "D"], "atoms_that_move_A": [["Si", 2.51]], "Si_at_the_top": {"height_A": -3.81, "neighbours_A": {"Co": [2.15, 2.23, 2.25, 2.46, 2.55], "Si": [2.35]}, "next_atom_beyond_those_A": 2.79, "Voronoi_volume_A3": 13.5, "Bader_charge_e": 0.6, "moment_muB": -0.03}, "top_over_its_two_ends_eV": {"r²SCAN": [1.25, 0.72]}, "top_over_the_lowest_form_eV": {"r²SCAN": 5.7}}, {"hop": 4, "between_forms": ["one that isn't listed", "one that isn't listed"], "atoms_that_move_A": [["Si", 2.55], ["Si", 1.0]], "Si_at_the_top": {"height_A": -3.96, "neighbours_A": {"Co": [2.12, 2.16, 2.26, 2.39, 2.43], "Si": [2.28]}, "next_atom_beyond_those_A": 2.81, "Voronoi_volume_A3": 12.6, "Bader_charge_e": 0.68, "moment_muB": -0.04}, "top_over_the_lowest_form_eV": {"r²SCAN": 6.08}}], "lowest_route_along_[100]": {"hops_in_a_repeat": 34, "repeat_A": {"[100]": 4.38, "[010]": 17.53}, "highest_hop": 4, "migration_barrier_eV": {"r²SCAN": 6.08, "PBEsol": 5.57, "RPBE": 5.66}}, "lowest_route_along_[010]": {"hops_in_a_repeat": 34, "repeat_A": {"[100]": 4.38, "[010]": 17.53}, "highest_hop": 4, "migration_barrier_eV": {"r²SCAN": 6.08, "PBEsol": 5.57, "RPBE": 5.66}}}], "result": {"in the perfect crystal": {"migration_barrier_eV": {"r²SCAN": 2.0, "PBEsol": 1.78, "RPBE": 1.72}}, "along [100]": {"migration_barrier_eV": {"r²SCAN": 6.08, "PBEsol": 5.57, "RPBE": 5.66}}, "along [010]": {"migration_barrier_eV": {"r²SCAN": 6.08, "PBEsol": 5.57, "RPBE": 5.66}}, "segregation_energy_eV_negative_if_bound": {"r²SCAN": -5.26, "PBEsol": -4.32, "RPBE": -4.57}, "easiest_top_over_the_lowest_state_in_the_perfect_crystal_eV": {"r²SCAN": 0.82, "PBEsol": 1.25, "RPBE": 1.09}, "easiest_direction_less_the_perfect_crystal_eV": {"r²SCAN": 4.08, "PBEsol": 3.79, "RPBE": 3.94}, "agreement": "The methods agree on the sign. In r²SCAN, PBEsol and RPBE the migration barrier is higher along the interface. They span 0.29 eV, or 7% of the largest.", "with_the_segregation_energy_counted": {"about": "That difference plus the segregation energy is the change in the activation energy of the flux that this defect carries, while it's dilute and in equilibrium with the perfect crystal. A strongly bound one soon fills its sites, and then gains less. Another defect may carry more.", "easiest_direction_less_the_perfect_crystal_eV": {"r²SCAN": -1.19, "PBEsol": -0.53, "RPBE": -0.63}, "agreement": "The methods agree on the sign. In r²SCAN, PBEsol and RPBE that flux has a lower activation energy along the interface. They span 0.66 eV, or 55% of the largest."}, "log10_rates": {"about": "The common logarithm of (kT/h) exp(−E/kT), per second, with that migration barrier as E. The prefactor is assumed, and entropies and correlation are left out, so it may be off by a few powers of ten. It's for a defect that is already there.", "at_100_C": {"easiest direction": {"r²SCAN": -69.2, "PBEsol": -62.3, "RPBE": -63.6, "spread": 6.9}, "perfect crystal": {"r²SCAN": -14.1, "PBEsol": -11.2, "RPBE": -10.3, "spread": 3.8}}, "at_400_C": {"easiest direction": {"r²SCAN": -32.4, "PBEsol": -28.6, "RPBE": -29.2, "spread": 3.8}, "perfect crystal": {"r²SCAN": -1.8, "PBEsol": -0.2, "RPBE": 0.3, "spread": 2.1}}}}, "structures": {"of": "Cl in place of Si, with one Si vacancy, at the interface, relaxed in r²SCAN", "cell_A": [[8.7644, 0.0, 0.0], [-4.3822, 17.5288, 0.0], [0.4487, 0.4788, 22.386]], "interface_at_z_A": 11.19, "symbols": "Co Co Co Co Co Co Co Co Co Co Co Co Co Co Co Co O O O O O O O O O O O O O O Si Si Si Si Si Si Si Si Si Si Si Si Si Si Si Si Si Si Si Si Si Si Si Co Co Co Co Co Co Co Co Co Co Co Co Co Co Co Co Co Co Co Co Co Co Co Co Co Co Co Co Co Co Co Co Co Co Co Co Co Co Co Co Co Co Co Co Co Co Co Co Co Co Co Co Co Co Co Co Co Co Co Co Co Co Co Co O O O O O O O O O O O O O O O O O O O O O O O O O O O O O O O O O O O O O O O O O O O O O O O O O O O O O O O O O O O O O O O O O O O O O O Co Si Si Si Si Si Si Si Si Si Si Si Si Si Si Si Si Si Si Si Si Si Si Si Si Si Si Si Si Si Si Si Si Si Si Si Si Si Si Si Si Si Si Si Si Si Si Si Si Si Si Si Si Si Si Si Si Si Si Si Si Si Si Si Si Si Si Si Si Si Si Si Si Si Si Si Si Si Si Si Si Si Si Si Si Si Si Si Si Si Si Si Cl", "lowest_form_A": [[6.09, 0.32, 0.77], [6.08, 4.74, 0.55], [6.12, 9.21, 0.72], [-2.66, 13.54, 0.8], [1.72, 0.31, 0.61], [1.71, 4.81, 0.56], [1.74, 9.0, 0.38], [1.7, 13.53, 0.73], [3.03, 15.62, 1.56], [7.42, 2.46, 1.52], [-1.41, 6.84, 1.45], [-1.29, 11.28, 1.37], [-1.38, 15.61, 1.59], [3.06, 2.44, 1.38], [3.08, 6.92, 1.45], [2.89, 11.21, 1.54], [-2.03, 13.55, 21.18], [6.08, 8.74, 21.4], [6.09, 3.86, 21.54], [1.16, 16.25, 21.25], [1.64, 10.84, 21.44], [2.26, 5.49, 21.06], [2.32, 0.68, 21.15], [5.6, 11.29, 20.96], [5.63, 6.3, 21.34], [5.6, 1.4, 21.22], [1.35, 13.19, 21.42], [1.5, 8.0, 21.43], [0.96, 2.95, 21.24], [5.34, 15.82, 21.3], [0.9, 15.66, 0.51], [4.96, 2.11, 0.06], [5.24, 7.02, 0.19], [-2.28, 12.12, 22.08], [-3.54, 15.67, 0.5], [0.88, 2.58, 0.45], [0.78, 6.86, 0.58], [0.8, 11.45, 0.41], [8.27, 0.21, 1.28], [-0.5, 4.6, 1.25], [-0.51, 8.98, 1.32], [-0.5, 13.46, 1.44], [3.87, 0.14, 1.44], [3.84, 4.6, 1.36], [3.88, 9.06, 1.36], [3.88, 13.31, 1.33], [-2.71, 14.77, 20.3], [5.92, 9.87, 20.24], [5.9, 5.01, 20.36], [1.41, 17.56, 20.33], [1.66, 12.05, 20.29], [1.94, 6.84, 20.29], [1.78, 1.91, 20.29], [0.81, 14.73, 2.84], [5.2, 1.59, 2.73], [5.19, 5.95, 2.68], [5.2, 10.34, 2.79], [5.15, 14.71, 2.78], [0.84, 1.57, 2.68], [0.84, 5.94, 2.71], [0.76, 10.28, 2.69], [3.94, 16.9, 3.7], [-0.4, 3.73, 3.6], [-0.44, 8.09, 3.62], [-0.46, 12.48, 3.67], [-0.44, 16.87, 3.7], [3.94, 3.71, 3.6], [3.94, 8.11, 3.64], [3.91, 12.48, 3.68], [6.15, 0.28, 4.95], [6.15, 4.62, 4.86], [6.1, 9.02, 4.9], [-2.67, 13.41, 4.94], [1.75, 0.28, 4.93], [1.77, 4.64, 4.87], [1.73, 9.03, 4.88], [1.73, 13.4, 4.97], [2.99, 15.63, 5.9], [7.44, 2.45, 5.82], [-1.36, 6.8, 5.81], [-1.39, 11.22, 5.84], [-1.39, 15.62, 5.84], [3.03, 2.43, 5.81], [3.02, 6.82, 5.8], [2.96, 11.22, 5.85], [0.82, 14.7, 7.12], [5.2, 1.52, 7.05], [5.23, 5.86, 7.07], [5.16, 10.28, 7.1], [5.14, 14.7, 7.13], [0.85, 1.57, 7.06], [0.85, 5.9, 7.07], [0.81, 10.24, 7.06], [3.97, 16.78, 8.13], [-0.39, 3.77, 7.91], [-0.44, 8.09, 7.93], [-0.55, 12.57, 8.02], [-0.46, 16.83, 8.09], [3.97, 3.72, 7.88], [3.92, 8.08, 8.02], [3.88, 12.48, 8.02], [5.33, 0.78, 9.55], [6.11, 4.7, 9.2], [6.12, 9.06, 9.15], [-2.76, 13.38, 9.34], [1.69, 0.37, 9.19], [1.76, 4.66, 9.23], [1.74, 8.91, 9.37], [1.81, 13.29, 9.61], [3.85, 14.93, 9.87], [7.49, 1.54, 8.38], [-1.33, 7.11, 10.18], [0.66, 11.1, 9.43], [1.61, 15.92, 9.4], [3.17, 2.49, 10.06], [2.99, 6.71, 10.16], [2.9, 11.06, 9.96], [4.27, 12.73, 12.23], [4.0, 8.07, 11.58], [4.16, 2.56, 11.98], [0.14, 14.97, 11.99], [0.09, 9.97, 12.19], [0.45, 5.11, 12.2], [3.8, 17.73, 11.6], [-1.19, 12.22, 11.93], [7.19, 6.78, 11.94], [6.39, 1.63, 12.76], [2.53, 14.69, 12.66], [2.45, 9.74, 12.75], [2.83, 4.64, 12.62], [-1.17, 17.16, 12.11], [4.75, 14.63, 13.99], [4.75, 9.22, 13.88], [4.84, 4.09, 14.11], [0.58, 16.75, 14.0], [0.44, 11.98, 13.96], [0.22, 7.06, 13.89], [0.22, 1.89, 13.56], [-1.71, 10.43, 13.94], [7.33, 5.03, 13.98], [3.14, 17.36, 14.21], [2.92, 12.79, 14.46], [2.86, 7.39, 13.91], [2.76, 2.44, 14.14], [-1.5, 15.18, 14.0], [-2.41, 13.12, 15.47], [6.55, 8.29, 15.53], [6.61, 3.25, 15.79], [2.09, 15.68, 15.85], [1.95, 10.79, 15.75], [1.77, 5.64, 15.53], [1.47, 0.58, 15.46], [5.5, 10.66, 15.99], [5.75, 5.77, 15.94], [5.74, 0.74, 15.98], [1.02, 13.26, 16.19], [1.32, 8.22, 15.91], [0.98, 3.15, 15.87], [-2.98, 15.56, 16.17], [4.51, 12.61, 17.33], [4.7, 7.71, 17.31], [4.7, 2.67, 17.51], [0.16, 15.32, 17.56], [0.09, 10.0, 17.39], [0.11, 4.96, 17.5], [4.35, 17.25, 17.5], [-1.71, 11.94, 17.72], [7.25, 7.03, 17.73], [7.19, 1.86, 17.89], [2.6, 14.33, 18.03], [2.63, 9.37, 17.83], [2.7, 4.35, 17.58], [-1.71, 17.27, 17.61], [4.9, 14.18, 19.34], [4.75, 9.51, 19.23], [4.75, 4.61, 19.31], [0.34, 17.44, 19.13], [0.46, 11.86, 19.24], [0.64, 6.8, 19.29], [0.7, 1.53, 19.14], [-1.42, 10.01, 19.49], [7.3, 5.2, 19.6], [2.91, 17.56, 19.73], [3.06, 12.26, 19.52], [3.21, 7.39, 19.45], [3.04, 2.64, 19.56], [-1.52, 15.45, 19.5], [-0.59, 14.96, 9.93], [1.7, 16.95, 2.82], [6.04, 3.8, 2.65], [6.04, 8.17, 2.73], [-2.74, 12.51, 2.78], [-2.73, 16.94, 2.79], [1.71, 3.8, 2.69], [1.69, 8.2, 2.69], [1.66, 12.57, 2.79], [3.04, 14.74, 3.64], [7.45, 1.6, 3.58], [-1.33, 5.95, 3.53], [-1.36, 10.35, 3.54], [-1.35, 14.73, 3.64], [3.06, 1.59, 3.55], [3.07, 5.98, 3.54], [3.04, 10.35, 3.58], [0.88, 15.58, 5.04], [5.29, 2.41, 4.94], [5.27, 6.76, 4.93], [5.24, 11.17, 4.99], [-3.54, 15.57, 5.01], [0.89, 2.4, 4.93], [0.88, 6.78, 4.93], [0.85, 11.16, 4.96], [8.21, 0.24, 5.93], [-0.5, 4.59, 5.74], [-0.53, 8.97, 5.74], [-0.52, 13.37, 5.81], [3.88, 0.2, 5.83], [3.92, 4.58, 5.73], [3.87, 8.97, 5.76], [3.86, 13.35, 5.82], [1.77, 17.08, 7.39], [6.15, 3.62, 7.25], [6.07, 8.12, 7.1], [-2.74, 12.54, 7.2], [-2.7, 16.93, 7.18], [1.73, 3.76, 7.09], [1.69, 8.12, 7.14], [1.63, 12.49, 7.34], [2.93, 14.64, 7.95], [-1.23, 5.94, 8.05], [-1.26, 10.41, 8.0], [-1.38, 14.67, 7.88], [3.17, 1.58, 8.03], [3.06, 5.95, 7.91], [2.99, 10.28, 7.92], [1.65, 14.72, 11.28], [5.58, 1.96, 11.36], [5.32, 6.78, 9.3], [5.22, 11.11, 9.44], [-2.83, 15.7, 9.68], [0.91, 2.48, 9.29], [0.8, 6.75, 9.45], [1.55, 10.02, 11.4], [3.05, 17.52, 10.12], [-0.52, 9.16, 9.98], [-0.82, 12.63, 10.36], [-0.92, 17.4, 10.46], [3.97, 4.67, 9.87], [4.0, 9.02, 10.14], [4.04, 12.88, 10.6], [-0.62, 11.18, 13.04], [-0.64, 6.02, 12.98], [7.82, 0.89, 13.03], [3.62, 13.71, 13.34], [3.53, 8.59, 13.08], [3.66, 3.44, 13.27], [-0.51, 16.03, 13.07], [-2.71, 14.62, 14.9], [5.98, 9.64, 14.83], [6.14, 4.55, 14.95], [1.79, 17.03, 15.03], [1.57, 12.2, 15.09], [1.54, 7.07, 14.81], [1.33, 2.02, 14.76], [5.86, 12.1, 16.63], [6.08, 7.19, 16.63], [6.04, 2.12, 16.79], [1.46, 14.65, 16.92], [1.5, 9.59, 16.72], [1.4, 4.51, 16.63], [-3.02, 17.08, 16.69], [-0.64, 10.96, 18.45], [-0.54, 6.0, 18.54], [8.17, 0.78, 18.59], [3.78, 13.36, 18.56], [3.82, 8.47, 18.43], [3.79, 3.56, 18.5], [-0.68, 16.37, 18.47], [1.86, 5.14, 11.41], [-1.98, 3.78, 11.08]], "top_of_the_easiest_route_A": [[6.09, 0.32, 0.77], [6.08, 4.74, 0.55], [6.12, 9.21, 0.72], [-2.66, 13.54, 0.8], [1.72, 0.31, 0.61], [1.71, 4.81, 0.56], [1.74, 9.0, 0.38], [1.7, 13.53, 0.73], [3.03, 15.62, 1.56], [7.42, 2.46, 1.52], [-1.41, 6.84, 1.45], [-1.29, 11.28, 1.37], [-1.38, 15.61, 1.59], [3.06, 2.44, 1.38], [3.08, 6.92, 1.45], [2.89, 11.21, 1.54], [-2.03, 13.55, 21.18], [6.08, 8.74, 21.4], [6.09, 3.86, 21.54], [1.16, 16.25, 21.25], [1.64, 10.84, 21.44], [2.26, 5.49, 21.06], [2.32, 0.68, 21.15], [5.6, 11.29, 20.96], [5.63, 6.3, 21.34], [5.6, 1.4, 21.22], [1.35, 13.19, 21.42], [1.5, 8.0, 21.43], [0.96, 2.95, 21.24], [5.34, 15.82, 21.3], [0.9, 15.66, 0.51], [4.96, 2.11, 0.06], [5.24, 7.02, 0.19], [-2.28, 12.12, 22.08], [-3.54, 15.67, 0.5], [0.88, 2.58, 0.45], [0.78, 6.86, 0.58], [0.8, 11.45, 0.41], [8.27, 0.21, 1.28], [-0.5, 4.6, 1.25], [-0.51, 8.98, 1.32], [-0.5, 13.46, 1.44], [3.87, 0.14, 1.44], [3.84, 4.6, 1.36], [3.88, 9.06, 1.36], [3.88, 13.31, 1.33], [-2.71, 14.77, 20.3], [5.92, 9.87, 20.24], [5.9, 5.01, 20.36], [1.41, 17.56, 20.33], [1.66, 12.05, 20.29], [1.94, 6.84, 20.29], [1.78, 1.91, 20.29], [0.8, 14.72, 2.84], [5.18, 1.58, 2.74], [5.17, 5.96, 2.68], [5.19, 10.34, 2.79], [5.14, 14.71, 2.78], [0.83, 1.57, 2.69], [0.85, 5.94, 2.71], [0.76, 10.28, 2.69], [3.93, 16.88, 3.7], [-0.38, 3.73, 3.6], [-0.44, 8.1, 3.61], [-0.46, 12.47, 3.67], [-0.46, 16.86, 3.69], [3.93, 3.71, 3.57], [3.94, 8.1, 3.64], [3.91, 12.47, 3.69], [6.13, 0.24, 4.95], [6.18, 4.63, 4.74], [6.1, 9.01, 4.9], [-2.68, 13.4, 4.94], [1.73, 0.28, 4.93], [1.8, 4.66, 4.91], [1.74, 9.01, 4.89], [1.72, 13.39, 4.97], [2.98, 15.61, 5.9], [7.41, 2.5, 5.76], [-1.4, 6.82, 5.77], [-1.38, 11.2, 5.85], [-1.41, 15.61, 5.85], [3.01, 2.5, 5.82], [3.0, 6.76, 5.84], [2.96, 11.2, 5.86], [0.8, 14.67, 7.12], [5.07, 1.38, 7.05], [5.18, 5.95, 7.09], [5.17, 10.27, 7.11], [5.14, 14.69, 7.16], [0.78, 1.47, 7.07], [0.69, 5.93, 7.06], [0.82, 10.19, 7.07], [3.9, 16.79, 8.18], [-0.37, 3.65, 8.18], [-0.47, 8.07, 7.94], [-0.55, 12.57, 8.04], [-0.5, 16.77, 8.26], [4.17, 3.65, 7.87], [3.91, 8.09, 8.04], [3.89, 12.45, 8.02], [5.85, 0.62, 9.58], [6.2, 4.68, 9.23], [6.15, 9.03, 9.16], [-2.76, 13.32, 9.35], [1.71, 0.4, 9.24], [1.71, 4.7, 9.34], [1.78, 8.89, 9.4], [1.88, 13.2, 9.65], [3.95, 14.86, 9.8], [7.59, 2.77, 10.34], [-1.33, 6.99, 10.15], [0.68, 11.06, 9.45], [1.61, 15.75, 9.4], [3.3, 2.44, 10.03], [3.0, 6.73, 10.3], [2.93, 11.03, 9.99], [4.34, 12.72, 12.27], [4.08, 8.07, 11.59], [4.36, 2.59, 12.05], [0.14, 14.92, 11.98], [0.16, 9.92, 12.23], [0.31, 5.11, 11.99], [3.89, 17.44, 11.88], [-1.22, 12.1, 11.97], [7.14, 6.85, 12.03], [6.92, 2.11, 12.35], [2.49, 14.6, 12.71], [2.51, 9.71, 12.8], [2.62, 4.43, 12.76], [-1.03, 17.18, 11.95], [4.77, 14.7, 13.96], [4.9, 9.3, 13.81], [4.89, 4.28, 14.03], [0.63, 16.83, 13.88], [0.58, 12.01, 13.87], [0.46, 6.99, 13.75], [0.52, 1.89, 13.5], [-1.52, 10.42, 14.09], [7.43, 5.07, 14.06], [3.02, 17.82, 14.31], [3.05, 12.78, 14.53], [3.05, 7.41, 14.0], [3.02, 2.36, 14.28], [-1.49, 15.31, 13.97], [-2.39, 13.17, 15.42], [6.56, 8.29, 15.56], [6.55, 3.22, 15.72], [2.1, 15.82, 15.8], [1.95, 10.88, 15.82], [1.85, 5.73, 15.61], [1.5, 0.61, 15.52], [5.53, 10.69, 15.98], [5.8, 5.76, 15.99], [5.53, 0.77, 16.04], [1.04, 13.38, 16.08], [1.3, 8.31, 15.8], [1.08, 3.22, 15.8], [-2.95, 15.58, 16.16], [4.54, 12.64, 17.32], [4.7, 7.72, 17.32], [4.7, 2.76, 17.53], [0.19, 15.37, 17.54], [0.08, 9.98, 17.39], [0.08, 4.97, 17.45], [4.36, 17.25, 17.5], [-1.67, 11.97, 17.68], [7.25, 7.05, 17.78], [7.18, 1.84, 17.83], [2.64, 14.38, 17.94], [2.62, 9.34, 17.8], [2.67, 4.39, 17.65], [-1.71, 17.28, 17.66], [4.9, 14.2, 19.34], [4.74, 9.52, 19.24], [4.72, 4.65, 19.34], [0.34, 17.45, 19.14], [0.46, 11.85, 19.24], [0.65, 6.77, 19.28], [0.69, 1.55, 19.13], [-1.44, 10.02, 19.47], [7.3, 5.17, 19.59], [2.91, 17.57, 19.72], [3.04, 12.3, 19.49], [3.2, 7.39, 19.46], [3.04, 2.63, 19.58], [-1.5, 15.42, 19.49], [-0.52, 14.64, 9.87], [1.69, 16.94, 2.82], [6.03, 3.78, 2.62], [6.03, 8.17, 2.73], [-2.74, 12.51, 2.78], [-2.74, 16.94, 2.79], [1.71, 3.8, 2.7], [1.69, 8.2, 2.7], [1.66, 12.56, 2.79], [3.03, 14.73, 3.64], [7.46, 1.6, 3.6], [-1.31, 5.97, 3.51], [-1.36, 10.35, 3.54], [-1.36, 14.72, 3.64], [3.04, 1.59, 3.57], [3.06, 5.98, 3.55], [3.04, 10.34, 3.59], [0.86, 15.56, 5.03], [5.26, 2.37, 4.93], [5.25, 6.75, 4.94], [5.24, 11.15, 4.99], [-3.56, 15.56, 5.02], [0.89, 2.46, 5.03], [0.87, 6.78, 4.93], [0.85, 11.14, 4.97], [8.19, 0.24, 5.86], [-0.5, 4.57, 5.76], [-0.53, 8.96, 5.75], [-0.52, 13.35, 5.8], [3.81, 0.18, 5.8], [4.13, 4.52, 5.65], [3.86, 8.92, 5.8], [3.86, 13.33, 5.82], [1.66, 16.94, 7.35], [6.03, 8.12, 7.1], [-2.74, 12.52, 7.2], [-2.72, 16.9, 7.24], [2.52, 4.87, 7.23], [1.73, 8.06, 7.19], [1.63, 12.44, 7.35], [2.91, 14.58, 7.93], [8.16, 1.33, 8.83], [-1.37, 5.98, 7.94], [-1.24, 10.39, 8.03], [-1.39, 14.64, 7.86], [3.03, 1.66, 7.96], [3.0, 10.25, 7.94], [1.64, 14.6, 11.31], [5.67, 2.08, 11.19], [5.28, 6.77, 9.32], [5.23, 11.08, 9.44], [-2.73, 15.67, 9.66], [1.1, 2.6, 9.86], [0.87, 6.8, 9.39], [1.62, 9.97, 11.43], [3.2, 16.93, 10.47], [-0.44, 4.84, 10.27], [-0.49, 9.09, 9.99], [-0.88, 12.47, 10.39], [-0.7, 17.66, 10.38], [3.98, 4.76, 9.76], [4.03, 9.0, 10.14], [4.08, 12.82, 10.64], [-0.52, 11.14, 13.07], [-0.65, 6.08, 13.0], [7.99, 1.04, 13.01], [3.67, 13.7, 13.36], [3.65, 8.6, 13.09], [3.74, 3.42, 13.32], [-0.47, 16.06, 12.98], [-2.67, 14.67, 14.87], [6.06, 9.66, 14.86], [6.18, 4.59, 14.95], [1.72, 17.18, 15.02], [1.63, 12.26, 15.07], [1.67, 7.1, 14.8], [1.51, 2.04, 14.78], [5.89, 12.14, 16.6], [6.09, 7.2, 16.67], [5.99, 2.14, 16.79], [1.5, 14.74, 16.85], [1.49, 9.62, 16.7], [1.42, 4.56, 16.64], [-3.01, 17.08, 16.72], [-0.64, 10.97, 18.44], [-0.54, 5.99, 18.54], [8.16, 0.8, 18.58], [3.78, 13.39, 18.53], [3.81, 8.47, 18.44], [3.77, 3.6, 18.54], [-0.67, 16.37, 18.48], [1.98, 5.21, 11.49], [6.31, 3.04, 7.7]]}, "notes_on_the_results": {"doubts": ["For Cl in place of Si, with one Si vacancy, at the interface: the host can rebuild around it into a structure that is 0.37 eV lower in r²SCAN, at the relaxations' settings. That was set aside, so its forms here are only metastable, and a route through rebuilt ones might have a lower top.", "For Cl in place of Si, with one Si vacancy, at the interface: its lowest form has an atom on another element's site, and might come apart. Such forms weren't sought systematically, so other cells may have one that was missed. In r²SCAN, at the relaxations' settings, it lies 0.10 eV under the lowest relaxed form with none, from which its barriers would be that much lower. The relaxed hops of its routes don't pass that form, so its barriers assume equilibrium between the forms, and leaving it may take more.", "For Cl in place of Si, with one Si vacancy, at the interface: in r²SCAN, PBEsol and RPBE, the cell without the defect is magnetic, which may be an artefact.", "For Cl in place of Si, with one Si vacancy, at the interface: the final single point at its lowest form is magnetic, which lowers it by 3.15 eV in r²SCAN, 0.15 eV in PBEsol and 0.42 eV in RPBE, and it wasn't relaxed in that state.", "For Cl in place of Si, with one Si vacancy, at the interface: the final single point at its highest point along [100] is magnetic, which lowers it by 2.63 eV in r²SCAN and 0.23 eV in RPBE, and it wasn't relaxed in that state.", "For Cl in place of Si, with one Si vacancy, at the interface: the final single point at its highest point along [010] is magnetic, which lowers it by 2.63 eV in r²SCAN and 0.23 eV in RPBE, and it wasn't relaxed in that state.", "For Cl in place of Si, with one Si vacancy, in the perfect crystal: the final single point at its lowest form is magnetic, which lowers it by 0.20 eV in r²SCAN, and it wasn't relaxed in that state.", "For Cl in place of Si, with one Si vacancy, in the perfect crystal: the final single point at its highest point in any direction is magnetic, which lowers it by 0.10 eV in r²SCAN, and it wasn't relaxed in that state.", "r²SCAN gives CoSi moments here that are probably that functional's error, and which have moved its values at such interfaces by up to about 30%. So the other methods are the better guide.", "At the interface a lone Si vacancy's lowest form has antisites in r²SCAN. Those weren't sought systematically beside the guest, so the pair may be only metastable, and its values don't compare with that vacancy's."]}, "run_times": ["search for forms and paths on the learned potential PET-MAD (280 atoms): 26,603 s on 16 vCPUs (AMD EPYC).", "force constants on the learned potential PET-MAD, from which DFT's optimiser starts, 19 runs (280 atoms): 94 to 1,397 s each on 8 vCPUs (AMD EPYC 9755, Intel Xeon).", "r²SCAN relaxations of forms, paths and saddles in the DFT code, 20 runs (280 atoms): 37 to 475 s each on one H100.", "search for forms and paths on the learned potential PET-MAD, 15 runs (127 to 280 atoms): 2 to 5,375 s each on 8 vCPUs (AMD EPYC, AMD EPYC 9755, Intel Xeon).", "r²SCAN single point, with a search for lower electronic states, in the DFT code, 13 runs (127 to 280 atoms): 126 to 624 s each on one H100.", "PBEsol stresses of the perfect crystal, for its lattice, in the DFT code (8 atoms): 11 s on 16 vCPUs (AMD EPYC).", "PBEsol single point, with a search for lower electronic states, in the DFT code, 5 runs (127 to 280 atoms): 23 to 111 s each on one H100.", "RPBE stresses of the perfect crystal, for its lattice, in the DFT code (8 atoms): 11 s on 16 vCPUs (AMD EPYC).", "RPBE single point, with a search for lower electronic states, in the DFT code, 5 runs (127 to 280 atoms): 27 to 298 s each on one H100.", "r²SCAN single point, with a search for lower electronic states, in the DFT code, 2 runs (128 to 281 atoms): 40 to 598 s each on one H200.", "PBEsol single point, with a search for lower electronic states, in the DFT code, 2 runs (128 to 281 atoms): 23 to 128 s each on one H200.", "RPBE single point, with a search for lower electronic states, in the DFT code, 2 runs (128 to 281 atoms): 27 to 135 s each on one H200.", "r²SCAN relaxations of forms, paths and saddles in the DFT code, 7 runs (127 atoms): 275 to 1,235 s each on 8 vCPUs (AMD EPYC 9755)."]}